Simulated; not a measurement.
{"formula": "Ca2PdCu4Ge3", "space_group": "P-4m2", "property": "orbital make-up of the electronic states", "method": {"name": "r²SCAN, with Löwdin's projections of the states", "program": "our DFT code", "known_error": "In our tests on 61 crystals, our DFT code and VASP agreed within 0.05 eV on a centre and 1 point on a share nine times in ten, but another choice of orbitals often changes a share by 10 to 60% of itself, and typically moves a centre by 0.1 eV, or by 0.3 for an early metal's d and 0.7 for a metal's p."}, "notes": ["Our DFT code projects the states on free atoms' orbitals, made orthogonal by Löwdin's method, and our own script averages over energy, so counts and shares are approximate.", "A shell's centre is the mean energy of the middle 80% of its filled states, over all its element's atoms, and its marks are the means around their 10% and 90% points. Its count includes its share of the bonds, so a formally empty shell has one too.", "Energies are from the Fermi level, and states are counted down to −12 eV, or −17 for Ge 4s and Ge 4p. A shell may have gaps between its marks, so its centre is a mean and needn't be a level. Weight in a distant band can pull a mark far out, and the centre too.", "Densities of states are of both spins, and are converged to about 5%, except beside narrow peaks and in dips. Those at the Fermi level are averaged over about 0.1 eV, so beside a steep edge they take in its tail.", "The rest of the states lies in shells that aren't named, such as most elements' outer s, or in no orbital, as between the atoms. Most metals' empty p shells aren't projected on, so their neighbours' counts and shares take in part of that weight.", "The empty d shell of Ca is projected on for the shares, and not for the counts.", "The d shell of Ca is wide enough to take in part of the neighbours' states, so its weight at the Fermi level can be too high."], "structure": {"cell": {"a": 4.094, "c": 10.236}, "sites": [["Ca", "2g", 0, 0.5, 0.2532], ["Pd", "1a", 0, 0, 0], ["Cu", "1c", 0.5, 0.5, 0.5], ["Cu", "1d", 0, 0, 0.5], ["Cu", "2g", 0, 0.5, 0.8603], ["Ge", "1b", 0.5, 0.5, 0], ["Ge", "2g", 0, 0.5, 0.6293]], "relaxed_in": "r²SCAN", "starting_structure": "a calculated one from the Alexandria database"}, "values": {"filled_shells": {"Pd 4d": {"electrons_per_atom": 9.5, "centre_eV": -2.99, "lower_mark_eV": -4.6, "upper_mark_eV": -1.3}, "Cu 3d": {"electrons_per_atom": 9.7, "centre_eV": -3.28, "lower_mark_eV": -4.2, "upper_mark_eV": -2.0}, "Ge 4s": {"electrons_per_atom": 1.6, "centre_eV": -8.71, "lower_mark_eV": -10.1, "upper_mark_eV": -2.6}, "Ge 4p": {"electrons_per_atom": 3.6, "centre_eV": -2.94, "lower_mark_eV": -5.2, "upper_mark_eV": -0.5}}, "states_at_the_fermi_level_per_eV_per_atom": 0.38, "mean_states_per_eV_per_atom_in_ranges_from_the_fermi_level": {"−1.5 to 0 eV": 0.52, "−0.3 to 0 eV": 0.41, "0 to 0.3 eV": 0.36, "0 to 1.5 eV": 0.33}, "shares_at_the_fermi_level_percent": {"Ge 4p": 47, "Cu 3d": 15, "Ca 3d": 15, "Pd 4d": 8, "Ge 4s": 3, "the rest": 12}, "states_at_the_fermi_level_per_eV_per_atom_of_its_element": {"Ca 3d": 0.29, "Pd 4d": 0.29, "Cu 3d": 0.14, "Ge 4s": 0.034, "Ge 4p": 0.6}}, "ground_state": {"method": "r²SCAN", "program": "our DFT code", "energy_above_hull_meV_per_atom": 73, "magnetic_order": "none"}, "notes_on_the_results": {"notes": ["Within 1.5 eV of the Fermi level the density of states, per eV and atom and averaged over about 0.1 eV, is highest (0.73) at −1.15 eV. Within 1.5 eV of the Fermi level it is lowest (0.24) at the upper end of that range."]}, "run_times": {"this_property": ["Our DFT code, r²SCAN single point with density of states, 2 runs (10 atoms, 324 k-points, 1,792-point k-mesh for the density of states): 33 to 40 s each on 16 vCPUs (AMD EPYC).", "Of these, the runs added for the analysis of the shells (methods run: r²SCAN) used 8.8 vCPU-minutes.", "Of these, the runs added for the analysis of the Fermi level (methods run: r²SCAN) used 11 vCPU-minutes.", "A calculation may also rest on runs that weren't added for it."]}}